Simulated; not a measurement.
{"formula": "K3TlMn2Br9", "space_group": "P-3m1", "property": "band gap", "method": {"name": "HSE06, without phonons or spin–orbit coupling", "program": "dft", "known_error": "In our tests HSE06 left no gap in two magnets that are measured to have one of about 1 eV or more."}, "notes": ["The calculation keeps the crystal's symmetry, so it could miss a gap that needs orbitals or charges to order, or atoms to pair.", "The remaining notes are on the crystal's structure and ground state.", "r²SCAN+U+rVV10 can choose the wrong magnetic order, or give one to a crystal that really has none."], "caution": "The crystal's structure or ground state is in some doubt; see the notes after the results.", "values": {"band_gap_eV": 0.0, "sizes_of_the_largest_moments_within_atomic_spheres_μB": {"Mn": 4.43, "Tl": 0.21}}, "structure": {"cell": {"a": 7.61, "c": 9.682}, "sites": [["K", "1a", 0, 0, 0], ["K", "2d", "1/3", "2/3", 0.2912], ["Tl", "1b", 0, 0, 0.5], ["Mn", "2d", "1/3", "2/3", 0.8405], ["Br", "3e", 0.5, 0, 0], ["Br", "6i", 0.1711, 0.8289, 0.6886]], "relaxed_in": "r²SCAN+U+rVV10 (U = 1.7 eV on Mn)", "starting_structure": "a calculated one from the Alexandria database"}, "ground_state": {"method": "r²SCAN+U+rVV10", "program": "dft", "energy_above_hull_meV_per_atom": 87, "band_gap_eV": 0.0, "band_gap_with_spin_orbit_eV": 0.0, "magnetic_order": "antiferromagnetic"}, "notes_on_the_results": {"notes": ["The bands touch, cross or nearly do, so any gap is under 0.05 eV.", "The band edges aren't followed once the gap has closed, so how far the bands overlap or have crossed is unknown.", "The remaining notes are on the crystal's structure and ground state.", "The crystal's relaxation moved far from the starting structure.", "The ground state's Fermi level lies about 1.0 eV below a gap of about 2.4 eV, with 2 holes between them for every 30 atoms.", "The crystal comes out as a metal with its U, which suits insulators: a U favours moments, and an order of charges or orbitals that would open a gap can be missed."]}, "run_times": {"this_property": ["HSE06 single point with band energies, 2 runs (30 atoms, 9 k-points, bands at 4 k-points, spin-polarised): 2.2 to 4.0 min each on 32 vCPUs (Intel Xeon).", "PBEsol+U single point, 2 runs (30 atoms, 4 k-points, spin-polarised): 18 to 20 s each on 4 vCPUs (Intel Xeon).", "PBEsol+U search for the lowest filling of the orbitals (30 atoms, 4 k-points, spin-polarised, light settings): 28 s on 4 vCPUs (Intel Xeon).", "Together these used 3.4 vCPU-hours."]}}